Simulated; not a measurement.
{"formula": "SrTiSiO5", "space_group": "C2/c", "property": "doping limits", "method": {"name": "r²SCAN supercells of the charged native defects, at one k-point, corrected for their size, and set against HSE06's band edges", "program": "VASP 6.6.1, with our DFT code for the band edges and the permittivity, and pydefect 0.10.1 for the correction", "known_error": "Where two crystals' limits differed by 0.75 eV or more, the one with the lower value had reached the higher measured carrier density in 26 of 26 p-type pairs, mostly against three oxides, and 36 of 47 n-type ones, and in wide gaps the limits can be too hopeful by 0.7 eV or more."}, "notes": ["A limit is the Fermi level at which the first of these native defects costs nothing, and says nothing of whether a dopant dissolves or is shallow.", "The remaining notes are on the crystal's structure and ground state.", "In a wide-gap oxide of Ti, V, Nb, Ta, Mo or W, the gap in r²SCAN is typically 0 to 15% below the measured edge of absorption, by our tests."], "caution": "Some of these results are doubtful; see the notes after them.", "values": {"host_band_gap_eV": 4.52, "p_type_limit_above_valence_band_eV": null, "n_type_limit_below_conduction_band_eV": -0.42, "growth_for_these_limits": "the best for each doping", "are_only_lower_bounds": true}, "structure": {"cell": {"a": 6.701, "b": 8.917, "c": 7.115, "beta": 113.64}, "sites": [["Sr", "4e", 0, 0.3314, 0.25], ["Ti", "4a", 0, 0, 0], ["Si", "4e", 0, 0.6858, 0.25], ["O", "4e", 0, 0.0611, 0.25], ["O", "8f", 0.0929, 0.2091, 0.6133], ["O", "8f", 0.1892, 0.4262, 0.9047]], "relaxed_in": "r²SCAN", "starting_structure": "a calculated one from the Alexandria database"}, "ground_state": {"method": "r²SCAN", "program": "our DFT code", "energy_above_hull_meV_per_atom": 4, "magnetic_order": "none"}, "notes_on_the_results": {"notes": ["The limits are from vacancies of Sr, Ti, Si and O; the vacancy of a whole SiO₄ ion; interstitial Sr, Ti, Si and O; the antisites O on Sr, O on Ti, O on Si, Sr on O, Ti on O, Ti on Sr, Si on O, Si on Sr and Sr on Ti. Net charges are in brackets, with any spin. With its electrons paired, each is taken at its usual charges, or, if it has none, at growing charges of both signs, up to one that is too great for it, and beyond 4 only as far as its ions' full charges lead. Unpaired electrons are tried where one of those states has a level for them. A listed state needn't be the defect's stable one anywhere in the gap, and at a high charge may include carriers that the host traps beside it. No molecular ion was calculated as an interstitial. The supercell has 80 atoms, and its images lie 10.0 Å apart. There, at one mean-value k-point, away from Γ, VASP relaxed 150 defect structures with PBEsol, and then, with r²SCAN, each defect's best at each charge that it held. A relaxation stops, often at its first step in the second functional, once it is predicted to gain under 4 meV more in the first or 8 meV in the second, and that gain is counted. One that runs out of steps may have up to 50 meV left. The size correction (after Kumagai and Oba) uses a static permittivity of 15 to over 200 by axis.", "Aligned by the mean electrostatic potential, HSE06's valence-band top lies 0.75 eV below r²SCAN's, and its conduction-band bottom 0.45 eV above r²SCAN's, whose gap is 3.31 eV with the supercell's settings. HSE06 can make a gap this wide too narrow, and both limits too hopeful. In our tests the limits were up to 0.7 eV too hopeful in main-group oxides and nitrides, and the gaps fell shortest in salts, while those of titanates and a tantalate were about right. The chemical potentials are bounded by the crystal's competing phases, calculated in our DFT code with r²SCAN at 0 K, and by O₂ at 1000 K and 1 bar, with free energies from CODATA and the NIST-JANAF tables. Any lower form of its own formula is ignored. These energies put the crystal 4 meV per atom above its competing phases of other formulas, which is within the functional's error, so it is taken as level with them, which narrows the chemical potentials' range or fixes them.", "p-type limit: not settled, since the atoms didn't settle around one form of Si on O (6+), which might pin first. The structures that did settle put it at 1.80 eV or more, counted from the valence-band top into the gap. With the Fermi level at that value, the O vacancy (2+) costs nothing. This is with chemical potentials, counted from the elements at 0 K, of −6.04 eV for Sr, −7.92 eV for Ti, −7.01 eV for Si and −1.10 eV for O, in equilibrium with O₂ gas at 1000 K and 1 bar, solid SrSiO₃ from the Materials Project, solid Sr₄Ti₅Si₄O₂₂ from the Materials Project and solid SrTiO₃ from the Materials Project.", "In that growth, with the Fermi level at the valence-band top, the formation energies, in the order in which the donors would pin it, are −3.61 eV for the O vacancy (2+), −6.29 eV for the SiO₄ vacancy (4+), −7.19 eV for the SiO₄ vacancy (5+, spin 1/2), −8.07 eV for Ti on O (6+), −8.01 eV for Si on O (6+), −4.98 eV for Sr on O (4+), −5.63 eV for Ti on O (5+, spin 1/2), −4.24 eV for interstitial Ti (4+), −4.11 eV for interstitial Si (4+), −1.81 eV for Ti on Sr (2+), −3.34 eV for Si on O (5+, spin 1/2), −2.07 eV for Ti on O (4+), −1.51 eV for interstitial Sr (3+, spin 1/2), −1.24 eV for interstitial Ti (3+, spin 1/2), −0.79 eV for Si on Sr (2+), −1.19 eV for Si on O (4+), −0.56 eV for interstitial Sr (2+), −0.70 eV for O on Si (5+, spin 1/2), 0.62 eV for O on Si (4+, spin 1), 0.83 eV for Sr on O (3+, spin 1/2), 1.77 eV for O on Si (3+, spin 1/2), 0.87 eV for Ti on Sr (+, spin 1/2), 2.84 eV for Ti on O (3+, spin 1/2), 3.60 eV for Si on O (3+, spin 1/2), 4.12 eV for O on Ti (3+, spin 3/2), 3.48 eV for O on Si (2+), 3.80 eV for O on Sr (2+), 4.26 eV for Sr on O (2+), 5.76 eV for O on Ti (2+, spin 1), 6.31 eV for Ti on O (2+), 6.58 eV for Si on O (2+), 4.07 eV for O on Sr (+, spin 1/2), 4.66 eV for O on Si (+, spin 1/2) and 6.85 eV for O on Ti (+, spin 1/2). For O on Ti (4+) there is only a rough estimate from PBEsol, by which it would pin the Fermi level later. Around the O vacancy (2+), one Si atom nearby moves 1.0 Å away from the site, and then has 4 O at 1.61 to 1.72 Å.", "n-type limit: −0.42 eV, counted from the conduction-band bottom into the gap, and so inside the band. Only with the Fermi level there would the Sr vacancy (2−) and the Si vacancy (4−) cost nothing. In a gap this wide, the error in that edge leaves it open whether n-type doping is hindered. This is with chemical potentials, counted from the elements at 0 K, of −2.74 eV for Sr, −1.32 eV for Ti, −0.41 eV for Si and −4.40 eV for O, in equilibrium with solid SrSiO₃ from the Materials Project, solid Sr₄Ti₅Si₄O₂₂ from the Materials Project, solid SrTiO₃ from the Materials Project and solid Sr₂Ti₁₃O₂₂ (structure by analogy). The limit depends on how stable solid Sr₂Ti₁₃O₂₂ really is, for which only a predicted structure was used.", "In that growth, with the Fermi level at the conduction-band bottom, the formation energies, in the order in which the acceptors would pin it, are 0.84 eV for the Sr vacancy (2−), 1.70 eV for the Si vacancy (4−), 3.17 eV for the Ti vacancy (4−), 5.03 eV for O on Si (6−), 4.59 eV for O on Sr (4−), 2.61 eV for Sr on Ti (2−), 6.62 eV for O on Si (5−, spin 1/2), 2.83 eV for interstitial O (2−), 4.41 eV for the Si vacancy (3−, spin 1/2), 6.92 eV for O on Si (4−), 5.57 eV for O on Sr (3−, spin 1/2), 6.05 eV for the Ti vacancy (3−, spin 1/2), 9.41 eV for O on Ti (4−), 4.77 eV for Si on O (2−), 9.38 eV for O on Si (3−, spin 1/2), 6.79 eV for O on Sr (2−), 10.71 eV for O on Ti (3−, spin 1/2), 4.39 eV for interstitial O (−, spin 1/2), 4.95 eV for Si on O (−, spin 1/2), 6.02 eV for Sr on Ti (−, spin 1/2), 12.06 eV for O on Si (2−), 12.87 eV for O on Ti (2−), 9.12 eV for O on Sr (−, spin 1/2), 13.77 eV for O on Si (−, spin 1/2) and 15.38 eV for O on Ti (−, spin 1/2). Around the Sr vacancy (2−), its 7 nearest O (at first 2.41 to 2.64 Å away) move about 0.05 Å outwards.", "O on Sr (4+) and O on Sr (3+) are left out, since each doesn't hold that charge here, and takes electrons from the valence band or from distant atoms. Interstitial Sr (+), O on Ti (6−), O on Ti (5−), Sr on O (2−), Sr on O (−), Ti on O (2−), Ti on O (−), Si on O (4−) and Si on O (3−) are left out, since each doesn't hold that charge here, and gives electrons to the conduction band or to distant atoms. Whether a defect holds a charge was tested only in PBEsol or r²SCAN, so a state that is left out might be held with the Fermi level between r²SCAN's band edge and HSE06's. The n-type limit lies beyond r²SCAN's own band edge, so such a state could pin the Fermi level sooner. Ti on Si wasn't calculated, being neutral at the ions' usual charges. But such an added ion may take another charge, so a limit may be too hopeful.", "A self-trapped electron in the perfect crystal, which isn't counted here, costs nothing with the Fermi level 0.64 eV below the conduction-band bottom, so by this method it pins the Fermi level there first."]}, "run_times": {"this_property": ["Our DFT code, r²SCAN single point (16 atoms, 48 k-points): 9 s on 4 vCPUs (AMD EPYC).", "Our DFT code, HSE06 single point with band energies (16 atoms, 30 k-points, bands at 5 k-points): 71 s on 16 vCPUs (AMD EPYC).", "Our DFT code, r²SCAN single point with band energies (16 atoms, 120 k-points, bands at 4 k-points): 14 s on 4 vCPUs (AMD EPYC).", "Our DFT code, r²SCAN DFPT Γ-point phonons, permittivity and Born charges with their ground state (16 atoms, 48 k-points, further k-points of its own for the field's response): 31 s on 16 vCPUs (AMD EPYC).", "Our DFT code, r²SCAN DFPT Γ-point phonons with their ground state (16 atoms, 192 k-points): 63 s on 16 vCPUs (AMD EPYC).", "pydefect, finite-size charge corrections, 213 runs: 2 to 6 s each on 4 vCPUs, summing to 11 min.", "Its runs, timed or not, include those on the perfect crystal, and any on an element, but not those behind its hull of competing phases."]}}